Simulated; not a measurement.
{"formula": "K3CuMg2F9", "space_group": "C2/m", "property": "magnetic ground state among collinear orders", "method": {"name": "r²SCAN", "program": "dft", "known_error": "On insulators without a U in our tests, it told rightly whether a magnet has a net moment or is an antiferromagnet in 124 of 135, missed measured ordered moments by 0.4 μB on average, and gave an order to 9 of 22 that really have none. Its competing phases and elements may have used any of our builds. Put on one zero, their energies agreed within 0.13 meV per atom in nine of ten, but about one magnetic run in fifty ended in another state."}, "notes": ["The moments are spins alone, and a site's is that within a sphere whose radius is about 0.4 of its atom's shortest bond.", "A label such as F3 counts that element's sites, in the structure's order."], "caution": "Some of these results are doubtful; see the notes after them.", "structure": {"cell": {"a": 9.711, "b": 5.702, "c": 6.932, "beta": 91.65}, "sites": [["K", "2a", 0, 0, 0], ["K", "4i", 0.3363, 0, 0.3365], ["Cu", "2c", 0, 0, 0.5], ["Mg", "4i", 0.3312, 0, 0.837], ["F", "2b", 0, 0.5, 0], ["F", "4e", 0.25, 0.25, 0], ["F", "4i", 0.1571, 0, 0.6696], ["F", "8j", 0.0914, 0.2564, 0.3307]], "relaxed_in": "r²SCAN", "starting_structure": "a calculated one from the Alexandria database"}, "values": {"magnetic_order": "antiferromagnetic", "kind_of_order_is_decided_in_this_method": false, "net_moment_μB_per_formula_unit": 0.0, "site_moments_μB": {"Cu": [0.8, -0.8], "F3": [0.05, -0.05]}, "list_of_orders_from_another_structure_or_filling": [{"order": "spins opposed in 2/3 of the Cu–Cu pairs at 5.65 Å and none at 6.93 Å", "energy_meV_per_magnetic_atom": -108}, {"order": "the ground state's order (spins opposed in 2/3 of the Cu–Cu pairs at 5.65 Å and all at 6.93 Å)", "energy_meV_per_magnetic_atom": -108}, {"order": "parallel spins", "energy_meV_per_magnetic_atom": 0}, {"order": "spins opposed in none of the Cu–Cu pairs at 5.65 Å and all at 6.93 Å", "energy_meV_per_magnetic_atom": 0.0}]}, "ground_state": {"method": "r²SCAN", "program": "dft", "energy_above_hull_meV_per_atom": 17}, "notes_on_the_results": {"notes": ["By their coarse meshes of k-points, the list's energies can be several meV off.", "The crystal's relaxation began in space group P-3m1 with 15 atoms in the primitive cell, and didn't keep that symmetry.", "The magnetic order is undecided, since the lowest states are too close to rank with confidence. One of them has a net moment of 1.0 μB per formula unit, and the values are for another. Spins are opposed in all of the Cu–Cu pairs at 5.63 Å and in none at 5.70 Å.", "This is the lowest state found from seven collinear starts. The list's distances and energies, per Cu, are from rougher runs with fewer k-points, on the structure to which parallel spins first relaxed. With the two compared states relaxed and with the full k-points, this state lies 0.4 meV per Cu below parallel spins. The gap depends on the order: in r²SCAN and on the same k-points, another state, with a net moment of 1.0 μB per formula unit, has a gap that is 0.10 eV narrower. The list leaves out the state without moments, which lies at +433. In the list, the states at 0 and 0.0 are metals.", "The starting structure's symmetry leaves electrons in a partly filled degenerate level, which this order's lower symmetry splits. Parallel spins weren't found with the same distortion, so the small difference between the two may hold more than a coupling of the spins.", "The list is from before parallel spins gained 257 meV per Cu, so its differences hold much of that gain, and aren't couplings of the spins.", "Without a U, the gap in r²SCAN of a compound with moments on an open d shell can be several times too narrow."]}}